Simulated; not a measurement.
{"formula": "Cs2Sn2Ge2O7", "space_group": "P-3m1", "property": "Mössbauer parameters", "of": {"nucleus": "119Sn"}, "method": {"name": "r²SCAN", "program": "dft", "known_error": "In our tests its isomer shifts missed 27 measured ones by 0.12 mm/s on average, and its splittings were typically a quarter off, and too large for tin(II)."}, "notes": ["The parameters are for atoms at rest. Velocities are for the γ ray of 23.87 keV. The splitting has the sign of eQVzz, for the excited level's tabulated quadrupole moment Q of −132 mb (Stone, IAEA, INDC(NDS)-0833, 2021).", "The isomer shift is against CaSnO₃ or SnO₂, from the density at the nucleus by a straight line that is fitted to the measured shifts of 27 sites. How well it ranks similar crystals hasn't been tested.", "Spin–orbit coupling is left out, which can move the gradients at and beside Sn. In our tests it moved some heavy elements' by next to nothing, and Bi's in Bi₂Se₃ by over half.", "The remaining notes are on the crystal's structure and ground state.", "The gap in r²SCAN is typically 20 to 30% too narrow, by our tests."], "structure": {"cell": {"a": 5.809, "c": 8.692}, "sites": [["Cs", "2d", "1/3", "2/3", 0.4029], ["Sn", "2d", "1/3", "2/3", 0.8761], ["Ge", "2c", 0, 0, 0.2014], ["O", "1a", 0, 0, 0], ["O", "6i", 0.1649, 0.8351, 0.7335]], "relaxed_in": "r²SCAN", "starting_structure": "a guess, made by putting other elements into another crystal's structure, and relaxing or resizing it with learned potentials"}, "values": {"sites": {"Sn": {"isomer_shift_mm_per_s": 2.59, "quadrupole_splitting_mm_per_s": 1.91, "Vzz_1e21_V_per_m2": -23.0, "asymmetry": 0, "Vzz_axis": "along c"}}}, "ground_state": {"method": "r²SCAN", "program": "dft", "energy_above_hull_meV_per_atom": 0, "magnetic_order": "none"}, "notes_on_the_results": {"notes": ["By Löwdin's projections, Sn's valence shell holds 1.56 s and 1.50 p electrons, of which the p orbital along the axis of Vzz holds 0.71 electrons, and the two across it 0.40 each on average. These counts move charge from anions to cations, so they compare only between sites with like neighbours, and to about 0.03 electron. In our tests such counts followed large changes of a gradient, but not always those of about 10%. In a few test crystals an s electron was worth about +3.6 mm/s of shift, and a p electron −0.4."]}, "run_times": {"this_property": ["r²SCAN single point with electric field gradients (13 atoms, 240 k-points): 18 s on 4 vCPUs (Intel Xeon).", "r²SCAN single point (13 atoms, 240 k-points): 27 s on 4 vCPUs (Intel Xeon).", "Together these used 3.0 vCPU-minutes."]}}